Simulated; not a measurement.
{"formula": "CdIn2SiAs4", "space_group": "I-42m", "property": "infrared spectrum", "method": {"name": "r²SCAN+rVV10, from the harmonic vibrations at Γ and the Born charges, with the response to a field in r²SCAN", "program": "dft", "known_error": "In our tests of r²SCAN on 200 measured infrared and Raman lines of 41 crystals, half of the frequencies were within 1.6% and nine in ten within 7%, soft ones worst, but no intensity was compared with a measurement."}, "notes": ["By symmetry, the optical modes are 2A1 + 2B1, seen in Raman spectra alone; 4B2 + 6E, seen in both Raman and infrared spectra; and A2, seen in neither.", "The lines are at their harmonic, transverse frequencies. Stability away from Γ wasn't calculated. Only some are described one by one, mostly the strongest. Intensities are areas, averaged over directions and for a mole of the formula as it's written. A relative one has the largest as 100. Brackets give the direction of the field that is absorbed. Only the main shares of the kinetic energy are given. A line with no motion named may still stretch bonds."], "caution": "The crystal's structure or ground state is in some doubt; see the notes after the results.", "values": {"infrared_active_lines": 10, "strongest_line_cm-1": 377, "its_intensity_km_per_mol": 553, "total_intensity_km_per_mol": 1786, "highest_polar_longitudinal_frequency_cm-1": 385, "lines": [{"frequency_cm-1": 50, "symmetry": "E (⊥ c)", "relative_intensity": 0, "raman_active": true, "kinetic_energy": "Cd 39%, As 32%, In 29%"}, {"frequency_cm-1": 93, "symmetry": "E (⊥ c)", "relative_intensity": 5, "raman_active": true, "kinetic_energy": "In 58%, As 36%"}, {"frequency_cm-1": 162, "symmetry": "E (⊥ c)", "relative_intensity": 51, "raman_active": true, "kinetic_energy": "Cd 37%, As 34%, In 22%"}, {"frequency_cm-1": 197, "symmetry": "B2 (∥ c)", "relative_intensity": 25, "raman_active": true, "kinetic_energy": "In 51%, As 39%"}, {"frequency_cm-1": 201, "symmetry": "B2 (∥ c)", "relative_intensity": 28, "raman_active": true, "kinetic_energy": "As 77%"}, {"frequency_cm-1": 222, "symmetry": "E (⊥ c)", "relative_intensity": 65, "raman_active": true, "kinetic_energy": "As 69%, In 31%"}, {"frequency_cm-1": 374, "symmetry": "B2 (∥ c)", "relative_intensity": 48, "raman_active": true, "kinetic_energy": "Si 82%, As 18%", "motion": "stretches Si–As"}, {"frequency_cm-1": 377, "symmetry": "E (⊥ c)", "relative_intensity": 100, "raman_active": true, "kinetic_energy": "Si 81%, As 19%", "motion": "stretches Si–As"}], "all_absorbing_lines_cm-1": [50, 77, 93, 162, 197, 201, 205, 222, 374, 377], "their_relative_intensities": [0, 1, 5, 51, 25, 28, 0, 65, 48, 100]}, "structure": {"cell": {"a": 5.989, "c": 11.532}, "sites": [["Cd", "2a", 0, 0, 0], ["In", "4d", 0, 0.5, 0.25], ["Si", "2b", 0, 0, 0.5], ["As", "8i", 0.2292, 0.2292, 0.3838]], "relaxed_in": "r²SCAN+rVV10", "starting_structure": "a calculated one from the Alexandria database"}, "ground_state": {"method": "r²SCAN+rVV10", "program": "dft", "energy_above_hull_meV_per_atom": 4, "magnetic_order": "none"}, "notes_on_the_results": {"notes": ["The Born charges, as means over directions and each element's atoms, are 2.17 for Cd, 2.64 for In, 2.00 for Si and −2.36 for As.", "The remaining notes are on the crystal's structure and ground state.", "At its size, the gap in r²SCAN+rVV10 is typically 20 to 40% too narrow, by our tests, and can be under half the real one."]}, "run_times": {"this_property": ["r²SCAN+rVV10 finite-difference Γ-point phonons with their ground state (8 atoms, 200 k-points): 2.2 min on 16 vCPUs (AMD EPYC).", "r²SCAN DFPT permittivity and Born charges with their ground state (8 atoms, 200 k-points, 5,280-point k-mesh for the field's response in a reduced basis): 63 min on 32 vCPUs (Intel Xeon).", "Together these used 34 vCPU-hours."]}}